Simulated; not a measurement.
{"formula": "PtCr2Te6", "space_group": "P-31m", "property": "band gap", "method": {"name": "HSE06, without phonons or spin–orbit coupling", "program": "dft", "known_error": "In our tests HSE06 left no gap in two magnets that are measured to have one of about 1 eV or more."}, "notes": ["The calculation keeps the crystal's symmetry, so it could miss a gap that needs orbitals or charges to order, or atoms to pair.", "The remaining notes are on the crystal's structure and ground state.", "r²SCAN+rVV10 can give a metal moments that are too large, or that the real one lacks, and can choose the wrong order."], "values": {"band_gap_eV": 0.0}, "structure": {"cell": {"a": 6.813, "c": 5.835}, "sites": [["Pt", "1a", 0, 0, 0], ["Cr", "2c", "1/3", "2/3", 0], ["Te", "6k", 0.3324, 0, 0.2516]], "relaxed_in": "r²SCAN+rVV10", "starting_structure": "a calculated one from the Alexandria database"}, "ground_state": {"method": "r²SCAN+rVV10", "program": "dft", "energy_above_hull_meV_per_atom": 26, "band_gap_eV": 0.0, "band_gap_with_spin_orbit_eV": 0.0, "magnetic_order": "antiferromagnetic"}, "run_times": {"this_property": ["HSE06 single point with band energies, 2 runs (18 atoms, 48 k-points, bands at 8 k-points, spin-polarised): 1.9 to 2.0 min each on 32 vCPUs (AMD EPYC).", "PBEsol+U single point, 6 runs (18 atoms, 12 k-points, spin-polarised): 10 to 19 s each on 4 vCPUs (AMD EPYC), summing to 90 s.", "PBEsol+U search for the lowest filling of the orbitals (18 atoms, 12 k-points, spin-polarised, light settings): 11 s on 4 vCPUs (AMD EPYC).", "Together these used 2.2 vCPU-hours."]}}